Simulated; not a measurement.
{"step": "SiH2N(CH3)2* → SiHN(CH3)2* + H*", "face": "Mo₅Si₃(110)", "about": "Part of a network of reactions for the thermal atomic layer deposition of Mo5Si3 on itself. The slab was cut from the crystal at rev-vdW-DF2's lattice (a = 9.661, c = 4.905 Å), and is 6.8 Å thick, with its lowest 39% of atoms held and Si outermost. In rev-vdW-DF2 it had the lowest surface energy of 18 endings of 3 low-index faces that aren't polar, each in its smallest cell, at chemical potentials midway between those of the film's equilibria with its two neighbouring solids. In rev-vdW-DF2's tests of this slab with Cl, CO and an adatom, a finer k-mesh than the energies' moved an energy of adsorption by up to 0.01 eV (0.7%), a wider cell (where the site was the same) by 0.010 eV (0.5%), and more held layers by 0.11 eV (5.8%), where the percentages are of those energies' mean size.", "method": "Plane-wave PAW DFT in our DFT code. rev-vdW-DF2 made the structures and vibrations, from starts that learned potentials proposed, and r²SCAN+rVV10, optB88-vdW and RPBE are single points on those structures. optB88-vdW is close kin to rev-vdW-DF2, so their agreement shows little, and RPBE has no dispersion, so it binds large fragments too weakly. A star marks what is adsorbed. Each fragment is alone in its cell on a clean face, where a film that grows is crowded and rough. Energies are electronic, with no zero-point energy unless they say so. The slab is Mo30Si24, with its lowest 21 atoms held, in a cell of 1.01 nm² by 25 Å, with a dipole correction. Its k-mesh is 2×2 shifted for structures and 3×3 for energies, which are extrapolated from a Gaussian smearing of 0.2 eV. Each energy had a search for lower electronic states. rev-vdW-DF2's also tested for a magnet, and the other methods have spin only where it found one. Wavenumbers are with the slab held still, so by the reduced mass the stretch of a bond to one of its atoms is too low, by up to about half where that atom is much the lighter. Reactants and products are each at their lowest found, and apart, from runs that aren't among those timed here. Atoms count as bonded within 1.22 times the sum of their covalent radii plus 0.1 Å, and hollows of different stacking aren't told apart.", "search": "The learned potential PET-MAD began 18 scans and 40 guesses with the bonds half made, and refined the lowest, which it also tried at 24 other places. Another learned potential climbed from 32 copies of the lowest tops. DFT tried 4 of the lowest paths, and a lower one may exist. Moves between sites and conformers are taken to be faster than the step. One calculator jumped between all these structures, which is the likely cause of any warning on its trajectory's energy.", "known_errors": ["Against 15 barriers of small molecules on Ru, Rh, Ir and NiAl, derived from measurements (three are those of functionals that match molecular beams, one of them RPBE), the mean absolute error was 0.41 eV (46% of the mean size) in rev-vdW-DF2, 0.50 (55%) in r²SCAN+rVV10, 0.35 (39%) in optB88-vdW and 0.16 (18%) in RPBE. On average rev-vdW-DF2 put the 7 from the gas 0.56 eV (77%) too low, the 5 splittings on the surface 0.29 eV (31%) too low and the 3 recombinations 0.28 eV (22%) too high. In rev-vdW-DF2, 29 differences between them of over 0.2 eV (0.87 on average) were 58% off, and 86% had the right sign. So rev-vdW-DF2 missed our pass mark (0.2 eV and 25%, with differences under 50% off and 85% right in sign). RPBE met it. Trends between faces are barely tested. No measured case had a halogen, a precursor or a large ligand, or was on Mo or a silicide.", "A random 162 steps were searched again on PET-MAD alone, about three times as hard and from another seed. In rev-vdW-DF2 its top was over 0.1 eV lower (about 14% of a typical barrier) in 24, and that much higher in 11. Only 10 of the lower ones were converged saddles that lead to the products, and those were at most 0.5 eV lower.", "As a test of the program alone, VASP made r²SCAN+rVV10 single points on the same structures for 1099 steps of smaller fragments without spin. Its barriers differed from our DFT code's by a mean 0.004 eV (0.6% of their mean size), and by at most 0.03."], "outcome": "The top is a saddle that was converged on DFT's forces, with a negative curvature along its mode. DFT relaxations from its two sides gave the structures before and after it. Those could stop at 0.05 eV/Å, so either may be a shelf and no true minimum.", "top_above_the_reactants_eV": {"rev-vdW-DF2": 0.71, "r²SCAN+rVV10": 0.68, "optB88-vdW": 0.74, "RPBE": 0.7, "range": "0.06 eV, 8% of their mean size (0.06 eV without RPBE)"}, "reaction_energy_eV": {"rev-vdW-DF2": -0.18, "r²SCAN+rVV10": -0.24, "optB88-vdW": -0.11, "RPBE": -0.15, "range": "0.13 eV, 76% of their mean size (0.13 eV without RPBE)", "signs": "agree"}, "rates": {"about": "By transition-state theory, at kT/h over the highest in free energy of the top and the two sides, with no tunnelling, diffusion or count of equivalent paths. Where two fragments meet, a constant is per site, and is to be multiplied by both coverages. The adsorbate's atoms vibrate harmonically on a rigid slab, with imaginary modes and those under 50 cm⁻¹ raised to that, which understates the entropy of what is loosely bound.", "°C": [200, 300, 400], "forward": {"rev-vdW-DF2_zero_point_change_to_the_top_eV": -0.07, "rev-vdW-DF2_prefactor_over_the_top_at_300_°C_per_s": "7.6e+12", "log10_rate_constant_per_s": {"rev-vdW-DF2": [6.0, 7.3, 8.2], "r²SCAN+rVV10": [6.4, 7.6, 8.4], "optB88-vdW": [5.7, 7.0, 7.9], "RPBE": [6.2, 7.4, 8.3], "range": [0.7, 0.6, 0.5], "range_without_RPBE": [0.7, 0.6, 0.5]}}, "backward": {"rev-vdW-DF2_zero_point_change_to_the_top_eV": -0.05, "rev-vdW-DF2_prefactor_over_the_top_at_300_°C_per_s": "7.0e+12", "log10_rate_constant_per_s": {"rev-vdW-DF2": [3.8, 5.4, 6.6], "r²SCAN+rVV10": [3.5, 5.2, 6.4], "optB88-vdW": [4.2, 5.8, 6.9], "RPBE": [4.3, 5.9, 6.9], "range": [0.8, 0.7, 0.5], "range_without_RPBE": [0.7, 0.6, 0.5]}}}, "in_rev-vdW-DF2": {"apart": {"SiH2N(CH3)2*": "Si to 2 Mo; H to 1 Mo", "SiHN(CH3)2*": "Si to 2 Mo and 1 Si; H to 1 Mo", "H*": "H to 2 Mo"}, "along_the_path": {"before": {"eV_against_the_top_on_the_structures_mesh": -0.02, "parting_Si10–H12_Å": 1.68, "bonded": "Si to 1 Mo and 1 Si; H to 1 Mo"}, "top": {"eV_against_the_top_on_the_structures_mesh": 0.0, "parting_Si10–H12_Å": 1.87, "bonded": "Si to 1 Mo and 1 Si; H to 1 Mo"}, "after": {"eV_against_the_top_on_the_structures_mesh": -0.09, "parting_Si10–H12_Å": 2.37, "bonded": "Si to 1 Mo and 2 Si; H to 2 Mo"}}, "at_the_top": {"bonds_to_the_slab_Å": {"Si10–Si(s)": [2.38], "Si10–Mo(s)": [2.56], "H12–Mo(s)": [1.82]}, "own_bonds_Å": {"C1–N5": 1.45, "N5–C6": 1.46, "N5–Si10": 1.73, "Si10–H11": 1.49, "Si10–H12": 1.87}, "bader_charge_e": -0.04, "bader_charges_e": {"C1": 0.35, "N5": -1.44, "C6": 0.34, "Si10": 1.73}, "work_function_eV": {"clean": 4.92, "with_it": 4.31}, "d_band_centre_of_the_bonded_atoms_when_clean_eV": -0.32, "largest_move_of_a_slab_atom_Å": 0.2, "wavenumbers_cm-1": "322i 29 62 78 134 163 198 223 254 289 355 395 517 605 656 818 973 1052 1077 1120 1160 1268 1393 1412 1418 1428 1442 1464 1548 2114 2868 2886 2912 2931 2995 3002", "structure_Å": "C1 0.00 0.00 2.41; H2 0.76 0.10 1.62; H3 0.44 0.40 3.35; H4 -0.87 0.63 2.15; N5 -0.37 -1.39 2.60; C6 -1.26 -1.59 3.74; H7 -2.23 -1.08 3.58; H8 -0.81 -1.19 4.67; H9 -1.46 -2.66 3.89; Si10 -0.04 -2.76 1.61; H11 0.32 -3.84 2.59; H12 1.43 -2.06 0.70; Mo(s) 0.74 -2.79 -0.82; Si(s) -1.71 -3.57 0.12"}}, "run_times": ["a search for a fragment's poses with the learned potential PET-MAD (66 atoms): 507 s on 16 vCPUs (AMD EPYC).", "a search for a step's saddles with the learned potential PET-MAD (66 atoms): 1,445 s on 16 vCPUs (Intel Xeon).", "rev-vdW-DF2 search for a saddle and its ends in our DFT code, with the learned potential PET-MAD choosing the steps, 2 runs (66 atoms): 142 to 1,660 s each on 16 vCPUs (AMD EPYC).", "rev-vdW-DF2 relaxation of a slab in our DFT code (54 atoms): 20 s on 16 vCPUs (AMD EPYC).", "rev-vdW-DF2 single point on a slab in our DFT code, with a search for lower electronic states, 3 runs (54 to 66 atoms): 17 to 142 s each on 16 vCPUs (AMD EPYC, Intel Xeon).", "r²SCAN+rVV10 single point on a slab in our DFT code, with a search for lower electronic states, 2 runs (54 to 66 atoms): 51 to 213 s each on 16 vCPUs (AMD EPYC, Intel Xeon).", "optB88-vdW single point on a slab in our DFT code, with a search for lower electronic states, 2 runs (54 to 66 atoms): 32 to 41 s each on 16 vCPUs (AMD EPYC, Intel Xeon).", "RPBE single point on a slab in our DFT code, with a search for lower electronic states, 2 runs (54 to 66 atoms): 35 to 41 s each on 16 vCPUs (Intel Xeon).", "searches for saddles and their ends with a learned potential, and not DFT (66 atoms): 33 s on one shared H100.", "rev-vdW-DF2 force constants of an adsorbate by finite differences in our DFT code, 2 runs (66 atoms): 527 to 620 s each on 16 vCPUs (AMD EPYC, Intel Xeon)."]}